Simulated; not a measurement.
{"formula": "Yb3AuIn3Ge2", "space_group": "P-62m", "property": "optical response and colour of a metal", "method": {"name": "r²SCAN", "program": "dft", "known_error": "In our tests on 21 metals, its reflectance near 633 nm missed the measured one by 4 percentage points in the median, but by 19 to 28 in copper, TiN and AuAl₂, and in an earlier test by 38 in VN."}, "notes": ["The spectrum is that of independent particles, without local fields or spin–orbit coupling. The free electrons' damping isn't calculated, but taken as 0.1 eV. The transitions between bands are smeared by 0.1 eV, and their lifetimes, which would smooth peaks and dips, are left out.", "A reflectance is a flat surface's at normal incidence, and the colour is that of its mirror reflection in daylight. They and ε are means over polarisations. The film is free-standing and has that mean ε, and the sunlight is AM1.5G. The sphere is far smaller than the wavelength, and a value for a range is a mean over photon energy.", "Correlation, which makes the electrons of a narrow f band heavier, is left out, so the real plasma energies are probably lower. r²SCAN misplaces the f levels of Yb, so the transitions from or to them are unreliable.", "The lowest plasmon is taken as the first energy at which ε₁ rises through zero with an ε₂ under 2, or under 5 if that zero is sharp. The strongest peak of energy loss can lie far higher. Over 8 eV ε₁ often grazes zero, so the plasmon can be many eV wide, and another zero could have counted. Its energy hasn't been tested against measurement.", "The remaining notes are on the crystal's structure and ground state.", "r²SCAN binds trivalent Yb too weakly, by about 0.6 eV for each Yb atom beyond its usual error, and divalent YbCl₂ by 0.4, in our tests against measurement. It also puts Yb's filled 4f levels too high, which narrows the gap of a compound of divalent Yb or closes it."], "caution": "The crystal's structure or ground state is in some doubt; see the notes after the results.", "structure": {"cell": {"a": 7.343, "c": 4.396}, "sites": [["Yb", "3f", 0.4174, 0, 0], ["Au", "1a", 0, 0, 0], ["In", "3g", 0.7503, 0, 0.5], ["Ge", "2d", "1/3", "2/3", 0.5]], "relaxed_in": "r²SCAN", "starting_structure": "a measured one from the Crystallography Open Database"}, "values": {"unscreened_plasma_energy_of_free_electrons_eV": 2.17, "least_unscreened_plasma_energy_over_polarisations_eV": 2.02, "polarisation_of_plasmon_and_onset": "none, as they are those of the mean ε", "lowest_plasmon_eV": 12.99, "interband_onset_eV": null, "reflectance_percent": {"450 nm": 56, "550 nm": 58, "633 nm": 57, "650 nm": 57}, "permittivity_at_633_nm": {"ε1": 4.2, "ε2": 28}, "interband_ε2": {"0.5 eV": 46, "0.75 eV": 43, "1 eV": 21, "1.25 eV": 18, "1.5 eV": 31, "2 eV": 27, "3 eV": 19, "5 eV": 5.2}, "colour_CIELAB": {"L*": 81, "a*": -1, "b*": 2, "C*": 2}, "sunlight_absorbed_by_an_opaque_piece_percent": 44, "daylight_through_a_10_nm_film_percent": 17, "width_of_hyperbolic_range_eV": 0.0, "absorption_of_a_small_sphere_in_water_um2_per_um3": {"400 to 700 nm": 12, "700 to 1350 nm": 3.6}, "mean_interband_ε2_from_800_to_2500_nm": 30}, "ground_state": {"method": "r²SCAN", "program": "dft", "energy_above_hull_meV_per_atom": 0, "magnetic_order": "none"}, "notes_on_the_results": {"notes": ["The free electrons' plasma energy is 2.17 eV (2.2 across c and 2.0 along c). The mean ε₁ first rises through zero at 0.23 eV, but with an ε₂ of 63 that is too damped to count as a plasmon. The lowest zero that is sharp, or has little loss, is the plasmon at 12.99 eV.", "Up to 8 eV, the mean ε₂ of the transitions between bands has local peaks of 49 at 0.6 eV and 33 at 1.7 eV. It is already over 1 at 0.3 eV, the lowest energy that is looked at, so no onset is given. A clear window, in which it stays under 1 just above the plasmon, is looked for only where the plasmon lies under 5 eV.", "At 633 nm, by axis, ε is 8.5 + 26i across c and −4.4 + 31i along c. Depending on the polarisation, it reflects 54% across c and 63% along c, a contrast of 9 points.", "The absorption of a small sphere of it in water has no strong, clear peak between 0.5 and 5 eV, but rises to 95 μm² per μm³ by 5 eV. The sphere's plasmon needs ε₁ near −3.5 and a small ε₂.", "From 2.92 eV to 4.33 eV, ε₁ is negative for one polarisation and positive for another, and that is the widest of several such stretches. But to count as hyperbolic it has to be larger in size than ε₂ in both, and no such range is 0.05 eV wide. Within that stretch it comes nearest at 3.44 eV, where ε is −11 + 14i across c and 3.0 + 10i along c.", "The remaining notes are on the crystal's structure and ground state.", "Spin–orbit coupling takes the ground state's density of states at the Fermi level from 0.39 to 0.94 per eV per atom. So large a change may come from a sharp peak, and is then unreliable."]}, "run_times": {"this_property": ["r²SCAN single point with independent-particle optics (9 atoms, 360 k-points, 73 empty bands): 60 min on 4 vCPUs (AMD EPYC)."]}}